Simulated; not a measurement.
{"formula": "Cr5Rh6Sb", "space_group": "C2/m", "property": "plasma frequency and Fermi velocity", "method": {"name": "r²SCAN", "program": "The DFT code and BoltzTraP2 26.3.1", "known_error": "In our tests on 28 metals, its plasma frequencies missed the measured ones by 13% in the median and were mostly too high, most of all in the magnets Fe and FeSn, at 1.7 and 2.6 times the measured."}, "notes": ["BoltzTraP2 interpolated the bands from 3588 irreducible k-points. The sums over the Fermi surface are at 300 K, without spin–orbit coupling. The plasma frequency is Drude's, unscreened. All electrons are taken to have one mean free path λ, which isn't calculated. Correlations that make electrons heavier are left out.", "These are the figures of the magnetic order that is given, and can change much with that order.", "The remaining notes are on the crystal's structure and ground state.", "r²SCAN can give a metal moments that are too large, or that the real one lacks, and can choose the wrong order.", "r²SCAN's large moments on Cr made several metals' volumes over 5% too large in our tests."], "caution": "The crystal's structure or ground state is in some doubt; see the notes after the results.", "structure": {"cell": {"a": 13.335, "b": 5.582, "c": 4.576, "beta": 94.39}, "sites": [["Cr", "2a", 0, 0, 0], ["Cr", "4i", 0.1682, 0, 0.6606], ["Cr", "4i", 0.3274, 0, 0.3488], ["Rh", "4h", 0, 0.2439, 0.5], ["Rh", "8j", 0.168, 0.2472, 0.1599], ["Sb", "2b", 0, 0.5, 0]], "relaxed_in": "r²SCAN", "starting_structure": "a calculated one from the Alexandria database"}, "values": {"plasma_frequency_eV": 2.52, "rms_fermi_velocity_1e5_m_per_s": 2.18, "resistivity_times_mean_free_path_1e-16_ohm_m2": 18.8, "lowest_plasma_frequency_eV": 2.24, "highest_plasma_frequency_eV": 2.84, "resistivity_times_mean_free_path_along_best_axis_1e-16_ohm_m2": 15.3, "resistivity_times_mean_free_path_along_worst_axis_1e-16_ohm_m2": 23.0}, "ground_state": {"method": "r²SCAN", "program": "dft", "energy_above_hull_meV_per_atom": 0, "magnetic_order": "antiferromagnetic"}, "notes_on_the_results": {"notes": ["The plasma frequency is 2.84 eV along b, 2.46 at 34° from the normal to the ab plane and 2.24 at 16° from [10−1], with a root mean square of 2.52. On their own k-mesh, these sums have 0.73 states per eV and atom at the Fermi level.", "The resistivity times λ is 15.3 × 10⁻¹⁶ Ω m² along b, 19.8 at 31° from [101] and 23.0 at 22° from [10−1], with a harmonic mean of 18.8.", "The remaining notes are on the crystal's structure and ground state.", "The crystal's relaxation began in space group Immm with 12 atoms in the primitive cell, and didn't keep that symmetry.", "Against the structure on which the magnetic orders were first compared, the lowest one's relaxation strains the crystal by up to 14.9% and shifts atoms by up to 0.10 Å."]}, "run_times": {"this_property": ["r²SCAN single point with band energies, 31 runs (24 atoms, 288 k-points, spin-polarised): from 1.7 min (bands at 64 k-points) to 3.2 min (bands at 257 k-points) on 16 vCPUs (AMD EPYC), summing to 74 min.", "BoltzTraP2, band interpolation and Boltzmann transport, 4 runs (24 atoms, 28 bands): from 5 s (164 irreducible k-points) to 15 s (1,214 irreducible k-points) on 4 vCPUs (AMD EPYC), summing to 32 s.", "BoltzTraP2, band interpolation and Boltzmann transport (24 atoms, 28 bands, 3,588 irreducible k-points): 65 s on 32 vCPUs (AMD EPYC).", "Together these used 20 vCPU-hours."]}}